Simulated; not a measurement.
{"formula": "TaNb6In", "space_group": "Pm-3", "property": "Bader charges", "method": {"name": "r²SCAN, with Bader's analysis of the density", "program": "our DFT code", "known_error": "In our tests on over 100 crystals, our DFT code's and VASP's mean charges of an element differed by 0.01 e in the median, and by about 0.3 e at most, in perchlorates, where our DFT code's match a calculation with all the electrons."}, "notes": ["A Bader charge is not an oxidation state: in a salt it's usually smaller, and in an alloy it also counts how the atoms share the space.", "Our own script averages the atoms' charges, and gives any maximum of the density on a bond between two like atoms of a non-metal or metalloid to those atoms.", "Electrons between the atoms, as in an electride, count as an atom's unless the density has a maximum there.", "The values leave out spin–orbit coupling."], "structure": {"cell": {"a": 5.289}, "sites": [["Ta", "1a", 0, 0, 0], ["Nb", "6f", 0.2429, 0, 0.5], ["In", "1b", 0.5, 0.5, 0.5]], "relaxed_in": "r²SCAN", "starting_structure": "a calculated one from the Open Quantum Materials Database"}, "values": {"mean_charges_e": {"Ta": -0.38, "Nb": 0.22, "In": -0.94}, "mean_basin_volumes_Å3": {"Ta": 20.2, "Nb": 17.7, "In": 21.5}}, "ground_state": {"method": "r²SCAN", "program": "our DFT code", "energy_above_hull_meV_per_atom": 0, "magnetic_order": "none"}, "run_times": {"this_property": ["Our DFT code, r²SCAN single point with Bader charges (8 atoms, 686 k-points): 32 s on 4 vCPUs (AMD EPYC)."]}}